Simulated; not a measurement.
{"formula": "CaZr4(PO4)6", "space_group": "R-3", "property": "electronic permittivity and Born charges", "method": {"name": "HSE06 perturbation theory, with the ions held, on the structure from r²SCAN", "program": "dft", "known_error": "In our tests of HSE06 on 19 crystals without moments, the electronic permittivity was typically 2% from the measured one, and at worst 35% too low."}, "notes": ["The indices and the reflectance, at normal incidence, hold well below the gap and above the vibrations, and the polarisability is by Clausius and Mossotti's relation. A single permittivity is a mean over directions, and the single index and the reflectance follow from the mean electronic permittivity. The principal indices are listed lowest first, and the birefringence is their spread.", "Tensors have x along a and y in the plane of a and b, and a Born tensor is that of the atom at its site's listed position, with a row for each direction of the field. An element's sites are numbered in the structure's order.", "The structure's stability wasn't tested in HSE06.", "The remaining notes are on the crystal's structure and ground state.", "The gap in r²SCAN is typically 20 to 30% too narrow, by our tests."], "values": {"electronic_permittivity": 2.74, "refractive_index": 1.65, "principal_refractive_indices": [1.653, 1.656, 1.656], "birefringence": 0.003, "reflectance_below_the_gap": 0.061, "electronic_polarisability_Å3_per_formula_unit": 44.9, "electronic_permittivity_tensor": [[2.74, 0, 0], [0, 2.74, 0], [0, 0, 2.73]], "born_charges_e": [{"site": "Ca", "mean": 2.52, "tensor": [[2.27, -0.08, 0], [0.08, 2.27, 0], [0, 0, 3.03]]}, {"site": "Zr1", "mean": 5.41, "tensor": [[5.22, -0.15, 0], [0.15, 5.22, 0], [0, 0, 5.8]]}, {"site": "Zr2", "mean": 5.51, "tensor": [[5.73, -0.23, 0], [0.23, 5.73, 0], [0, 0, 5.07]]}, {"site": "P", "mean": 4.22, "tensor": [[4.32, -0.05, 0.26], [-0.44, 4.42, -0.15], [0.83, 0.38, 3.91]]}, {"site": "O1", "mean": -2.07, "tensor": [[-1.39, 0.71, -0.76], [0.68, -2.39, 1.27], [-0.76, 1.19, -2.44]]}, {"site": "O2", "mean": -2.13, "tensor": [[-2.05, 1.12, -0.32], [1.11, -2.46, 0.51], [-0.43, 0.7, -1.89]]}, {"site": "O3", "mean": -2.1, "tensor": [[-1.49, 0.88, 0.32], [1.01, -3.36, -0.88], [0.54, -1.08, -1.46]]}, {"site": "O4", "mean": -1.97, "tensor": [[-1.45, 0.55, 0.61], [0.57, -2.19, -1.05], [0.51, -1.05, -2.26]]}]}, "structure": {"cell": {"a": 8.857, "c": 22.641}, "sites": [["Ca", "3a", 0, 0, 0], ["Zr", "6c", 0, 0, 0.1485], ["Zr", "6c", 0, 0, 0.3613], ["P", "18f", 0.0109, 0.293, 0.7469], ["O", "18f", 0.0086, 0.1964, 0.8036], ["O", "18f", 0.0131, 0.8302, 0.917], ["O", "18f", 0.0406, 0.2132, 0.4096], ["O", "18f", 0.042, 0.2088, 0.6932]], "relaxed_in": "r²SCAN", "starting_structure": "a calculated one from the Materials Project"}, "ground_state": {"method": "r²SCAN", "program": "dft", "energy_above_hull_meV_per_atom": 0, "magnetic_order": "none"}, "run_times": {"this_property": ["HSE06 single point (35 atoms, 9 k-points): 21 s on 16 vCPUs (AMD EPYC).", "HSE06 DFPT permittivity and Born charges with their ground state (35 atoms, 9 k-points): 5.3 min on 32 vCPUs (AMD EPYC).", "Together these used 2.9 vCPU-hours."]}}